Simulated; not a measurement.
{"formula": "ScFe2", "space_group": "Fd-3m", "property": "Bader charges", "method": {"name": "r²SCAN, with Bader's analysis of the density", "program": "our DFT code", "known_error": "In our tests on over 100 crystals, our DFT code's and VASP's mean charges of an element differed by 0.01 e in the median, and by about 0.3 e at most, in perchlorates, where our DFT code's match a calculation with all the electrons."}, "notes": ["A Bader charge is not an oxidation state: in a salt it's usually smaller, and in an alloy it also counts how the atoms share the space.", "Our own script averages the atoms' charges, and gives any maximum of the density on a bond between two like atoms of a non-metal or metalloid to those atoms.", "Electrons between the atoms, as in an electride, count as an atom's unless the density has a maximum there.", "The remaining notes are on the crystal's structure and ground state.", "r²SCAN can give a metal moments that are too large, or that the real one lacks, and can choose the wrong order."], "values": {"mean_charges_e": {"Sc": 1.42, "Fe": -0.71}, "mean_basin_volumes_Å3": {"Sc": 11.1, "Fe": 16.2}}, "structure": {"origin_choice": 2, "cell": {"a": 7.04}, "sites": [["Sc", "8a", 0.125, 0.125, 0.125], ["Fe", "16d", 0.5, 0.5, 0.5]], "relaxed_in": "r²SCAN", "starting_structure": "a measured one from the Crystallography Open Database"}, "ground_state": {"method": "r²SCAN", "program": "our DFT code", "energy_above_hull_meV_per_atom": 0, "magnetic_order": "ferrimagnetic"}, "run_times": {"this_property": ["Our DFT code, r²SCAN single point with Bader charges (6 atoms, 1,024 k-points, spin-polarised): 18 s on 4 vCPUs (AMD EPYC)."]}}